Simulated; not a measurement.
{"formula": "LaGeBO5", "space_group": "P3_1", "property": "point defect", "of": {"defect": "Ge on La's site"}, "method": {"name": "DD-RSH-CAM supercell at one k-point, with the atoms held where r²SCAN left them after a search in PBEsol, and corrected for its size", "program": "VASP 6.6.1, with our DFT code for the band gap and the permittivities, and pydefect 0.10.1 for the correction"}, "notes": ["Charges from +1 to −1 were calculated, in a supercell of 72 atoms whose images lie 9.8 Å apart. There, at one mean-value k-point, away from Γ, VASP relaxed eleven defect structures with PBEsol, and then, with r²SCAN, the best at each charge that the defect held. A relaxation stops, often at its first step in the second functional, once it is predicted to gain under 4 meV more in the first or 8 meV in the second, and that gain is counted. One that runs out of steps may have up to 50 meV left. The size correction (after Kumagai and Oba) uses a static permittivity of 11.3 to 11.8 by axis.", "Only the nearest neighbours are listed, so longer bonds may be left out.", "In our tests on nine oxides of Zn, Cd or main-group metals, DD-RSH-CAM's gap was always wider than the measured one, by 0.7 eV on average. So this gap may be too wide, and levels may lie nearer one edge or both than is given.", "The remaining notes are on the crystal's structure and ground state.", "The gap in r²SCAN is typically 20 to 30% too narrow, by our tests."], "caution": "Some of these results are doubtful; see the notes after them.", "structure": {"cell": {"a": 7.016, "c": 6.866}, "sites": [["La", "3a", 0.0017, 0.412, 0], ["Ge", "3a", 0.4207, 0.006, 0.167], ["B", "3a", 0.0144, 0.8992, 0.9736], ["O", "3a", 0.0137, 0.0571, 0.11], ["O", "3a", 0.1394, 0.6126, 0.6728], ["O", "3a", 0.1549, 0.3479, 0.3452], ["O", "3a", 0.3266, 0.1419, 0.3257], ["O", "3a", 0.5478, 0.3897, 0.6564]], "relaxed_in": "r²SCAN", "starting_structure": "a measured one from the Crystallography Open Database"}, "values": {"host_band_gap_eV": 7.93, "stable_charges": [1, -1], "transition_levels": [{"charges": "+1/-1", "above_valence_band_eV": 3.21, "below_conduction_band_eV": 4.72}]}, "ground_state": {"method": "r²SCAN", "program": "our DFT code", "energy_above_hull_meV_per_atom": 0, "magnetic_order": "none"}, "notes_on_the_results": {"notes": ["VASP then ran DD-RSH-CAM on three of the defect's structures and on the perfect cell, with the atoms held. Those are the states that were stable in r²SCAN or might become so, and the hybrid hasn't tested any other charge. The valence-band top is the perfect cell's highest level, moved by r²SCAN's step from its k-point to the true top, and the gap of 7.9 eV is DD-RSH-CAM's by our DFT code. DD-RSH-CAM's share of exact exchange falls from 100% at short range to 29% at long range, which is the inverse of the crystal's electronic permittivity, and is half way between at 0.3 Å.", "As the Fermi level rises through the gap, the defect's charge goes from +1 to −1. (+1/−1) lies 3.21 eV above the valence-band top and 4.72 eV below the conduction-band bottom. It takes more than one electron at once (negative U), and there the charge 0 lies 0.42 eV higher.", "Counting from the valence-band top, the study from r²SCAN's energies, in HSE06's gap of 6.1 eV, has (+1/−1) at 2.01 eV. That puts (+1/−1) 4.08 eV below HSE06's conduction-band bottom.", "At a charge of +1, it has 5 O at 1.86 to 2.04 Å, where La had 9 O at 2.41 to 2.73 Å (of which 4 O are now 3.23 to 3.66 Å away), and lies 1.0 Å off the site, and one O atom has moved 0.8 Å towards the defect's site. At a charge of −1, it has 4 O at 1.93 to 2.91 Å, where La had 9 O at 2.41 to 2.73 Å (of which 5 O are now 2.93 to 3.21 Å away), and lies 0.6 Å off the site.", "At a charge of 0, DD-RSH-CAM leaves a force of 1.3 eV/Å, net of any in the perfect cell, on an atom of a localised state that misses being stable by 0.42 eV, so that state might gain up to some tenths of an eV by relaxing.", "Much of the conduction-band bottom lies on La, whose 4f levels r²SCAN misplaces, so the defect's levels are less sure than usual."], "on_the_method": {"known_error": "This sort of defect wasn't checked systematically, but donors' levels deeper than 0.1 eV were 0.4 eV from measured ones on average, and anion vacancies' 0.2 eV."}}, "run_times": {"this_property": ["Our DFT code, r²SCAN DFPT permittivity and Born charges with their ground state (24 atoms, 4×4×4 k-mesh, further k-points of its own for the field's response): 17 s on 16 vCPUs (AMD EPYC).", "Our DFT code, RPA@r²SCAN dielectric matrix at one q-point with its ground state (24 atoms, 3 k-points, 1,221 empty bands, 150 eV screening cutoff): 49 s on 16 vCPUs (AMD EPYC).", "Our DFT code, DD-RSH-CAM single point (24 atoms, 18 k-points): 45 s on 16 vCPUs (AMD EPYC 9R45).", "Our DFT code, DD-RSH-CAM's screened stand-in single point with band energies (24 atoms, 18 k-points, bands at 2 k-points): 69 s on 16 vCPUs (AMD EPYC).", "Our DFT code, r²SCAN single point (24 atoms, 4×4×4 k-mesh): 19 s on 4 vCPUs (Intel Xeon 6975P-C).", "Our DFT code, HSE06 single point with band energies (24 atoms, 18 k-points, bands at 2 k-points): 72 s on 16 vCPUs (AMD EPYC).", "Our DFT code, r²SCAN single point with band energies (24 atoms, 80 k-points, bands at 4 k-points): 22 s on 4 vCPUs (AMD EPYC).", "Our DFT code, r²SCAN DFPT Γ-point phonons, permittivity and Born charges with their ground state (24 atoms, 4×4×4 k-mesh, further k-points of its own for the field's response): 65 s on 16 vCPUs (AMD EPYC).", "pydefect, finite-size charge corrections, 12 runs: 2 to 3 s each on 4 vCPUs, summing to 27 s.", "Its runs, timed or not, include those on the perfect crystal, and the semilocal search for the defect's structures."]}}